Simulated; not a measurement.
{"formula": "Mg2GeS4", "space_group": "Pnma", "property": "point defect", "of": {"defect": "S vacancy", "site": ["S", "8d", 0.167, 0.5179, 0.2492]}, "method": {"name": "HSE06 supercell at one k-point, with the atoms held where r²SCAN left them after a search in PBEsol, and corrected for its size", "program": "VASP 6.6.1, with our DFT code for the band gap and the permittivities, and pydefect 0.10.1 for the correction", "known_error": "Seven anion vacancies' levels were 0.5 eV from measured ones on average."}, "notes": ["Charges from +2 to 0 were calculated, in a supercell of 56 atoms whose images lie 9.6 Å apart. There, at one mean-value k-point, away from Γ, VASP relaxed nine defect structures with PBEsol, and then, with r²SCAN, the best at each charge that the defect held. A relaxation stops, often at its first step in the second functional, once it is predicted to gain under 4 meV more in the first or 8 meV in the second, and that gain is counted. One that runs out of steps may have up to 50 meV left. The size correction (after Kumagai and Oba) uses a static permittivity of 8.8 to 10.0 by axis. Of three sites it is on the one that is lowest at a charge of +2, by 0.13 and 0.37 eV in PBEsol. Its other charges were started only there, and on another site its levels may differ.", "The remaining notes are on the crystal's structure and ground state.", "The gap in r²SCAN is typically 20 to 30% too narrow, by our tests."], "caution": "Some of these results are doubtful; see the notes after them.", "structure": {"cell": {"a": 12.83, "b": 7.463, "c": 6.024}, "sites": [["Mg", "4a", 0, 0, 0], ["Mg", "4c", 0.2307, 0.25, 0.4957], ["Ge", "4c", 0.4107, 0.25, 0.913], ["S", "4c", 0.0685, 0.25, 0.744], ["S", "4c", 0.4075, 0.25, 0.2763], ["S", "8d", 0.167, 0.5179, 0.2492]], "relaxed_in": "r²SCAN", "starting_structure": "a calculated one from the Materials Project"}, "values": {"host_band_gap_eV": 3.5, "stable_charges": [2, 1, 0], "further_charges_may_be_stable": true, "transition_levels": [{"charges": "+2/+1", "above_valence_band_eV": 1.11, "below_conduction_band_eV": 2.38}, {"charges": "+1/0", "above_valence_band_eV": 1.18, "below_conduction_band_eV": 2.32}]}, "ground_state": {"method": "r²SCAN", "program": "our DFT code", "energy_above_hull_meV_per_atom": 0, "magnetic_order": "none"}, "notes_on_the_results": {"notes": ["VASP then ran HSE06 on three of the defect's structures and on the perfect cell, with the atoms held. Those are the states that were stable in r²SCAN or might become so, and the hybrid hasn't tested any other charge. The valence-band top is the perfect cell's highest level, moved by r²SCAN's step from its k-point to the true top, and the gap of 3.5 eV is HSE06's by our DFT code.", "As the Fermi level rises through the gap, the defect's charge seems to go from +2 to +1, then 0. (+2/+1) lies 1.11 eV above the valence-band top and 2.38 eV below the conduction-band bottom. (+1/0) lies 1.18 eV above the valence-band top and 2.32 eV below the conduction-band bottom. No negative state was found to be stable in the gap.", "Counting from the valence-band top, the study from r²SCAN's energies, in the same gap, has (+2/+1) at 1.08 eV; (+1/0) at 1.21 eV.", "At a charge of +2, its nearest Ge (at first 2.23 Å away) moves about 0.65 Å outwards, and its 3 nearest Mg (at first 2.62 to 2.66 Å away) move about 0.3 Å outwards. At a charge of +1, with one unpaired electron and 47% of the atoms' spin on one Ge, its nearest Ge (at first 2.23 Å away) moves about 0.05 Å inwards, and its 3 nearest Mg (at first 2.62 to 2.66 Å away) move about 0.3 Å outwards. At a charge of 0, its nearest Ge (at first 2.23 Å away) moves about 0.45 Å inwards, and its 3 nearest Mg (at first 2.62 to 2.66 Å away) move about 0.25 Å outwards.", "No run was made at a negative charge, since the search stops where PBEsol shows no level of the defect's own for more electrons, so such a state isn't ruled out.", "The study in r²SCAN has these doubts, which the hybrid hasn't tested. A separate search, for the crystal's doping limits, found this defect lower, with a formation energy at the valence-band top of 7.77 eV at a charge of −2 and 11.56 eV at −3, though perhaps on another site. So a stable charge or a level may be missing or wrong here.", "The charge +1 is stable by only 0.03 eV, which is within this method's error, so it may not be stable at all. HSE06 often makes so wide a gap too narrow, by a few tenths of an eV or, in the widest, by over 2 eV, so levels may lie further from one edge or both than is given, and one just inside the true gap may be missed."]}, "run_times": {"this_property": ["Our DFT code, r²SCAN single point (28 atoms, 18 k-points): 12 s on 4 vCPUs (AMD EPYC).", "Our DFT code, HSE06 single point with band energies (28 atoms, 18 k-points, bands at 1 k-point): 98 s on 32 vCPUs (AMD EPYC).", "Our DFT code, r²SCAN single point with band energies (28 atoms, 32 k-points, bands at 4 k-points): 22 s on 4 vCPUs (AMD EPYC).", "Our DFT code, r²SCAN DFPT Γ-point phonons, permittivity and Born charges with their ground state (28 atoms, 36 k-points, further k-points of its own for the field's response): 2.9 min on 16 vCPUs (AMD EPYC).", "pydefect, finite-size charge corrections, 10 runs: 2 s each on 4 vCPUs, summing to 20 s.", "Its runs, timed or not, include those on the perfect crystal, and the semilocal search for the defect's structures."]}}